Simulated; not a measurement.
{"material": "amorphous SiO₂/largely crystalline HfO₂ with an oxide layer of 75% Tb and 25% P", "family": "dipole layers between amorphous silica and largely crystalline hafnia", "design": {"dopant": "Tb", "codopant": "P", "share": 25}, "added_cations_1e14_per_cm2": {"P": 1.81, "Tb": 5.44}, "method": "Learned potentials made this structure. NEP89 quenched the two films, and PET-MAD relaxed them, and then, with every mass set to 25 u, melted the middle of the stack at 5000 K, held it at 3200 K for 4.5 ps, cooled it to 1400 K in 9 ps and then to 100 K, and relaxed it. r²SCAN in our DFT code at 500 eV (PAW, Γ point, dipole correction) then relaxed it for up to 12 steps, towards 0.12 eV/Å. Atoms tagged 0 stayed where the potentials put them, and those tagged 2 moved as one body. The undoped stacks' and crystalline oxides' values were calculated beforehand in our DFT code, with the same PAW files. A threshold shift is the vacuum step of a blank, which is the same stack with a layer of HfO₂, less this stack's. The learned potential is poor for open 4f shells, so it melted Y in place of Tb, and only the DFT relaxation tells the two apart. There Tb is trivalent, with its 4f electrons held in the core, so their levels are left out of the gap. In trials with P alone, no chain of bonds joined the silica to the hafnia in 3 of 16 cells. The shift of such a cell is that of two separate faces with the oxide between them, and not of a bonded gate stack.", "check_against_measurements": "This method missed its check: for six elements, differences between mean shifts were 0.32 V off, where 0.25 was allowed and predicting no change gives 0.44. That supports a large change's direction, and not its size. The other quantities are unchecked. No measured shift was compared for P. No measured shift was compared for Tb.", "limits": "There is no silicon channel, gate metal or fixed charge, and the layer was put at the interface by hand. The potentials have no explicit long-range electrostatics. PET-MAD's energies favour large dipoles more than r²SCAN's do, so it probably exaggerates differences between layers. The slab's free faces can set its gap. The melt's height is fixed by an assumed volume for each oxide, which the added thickness mostly repeats.", "note": "This is one small glass. Its step scatters from glass to glass by 0.6 to 1.2 V, depending on the layer, so only the mean of many is a prediction. A state's shares are as our DFT code divides it among the atoms, and another division would give other shares.", "caution": "Some of these results are doubtful; see the notes after them.", "zero_of_the_shifts": "The blank only adds HfO₂ to HfO₂, which should shift nothing, yet its vacuum step lies 0.26 ± 0.05 V from that of the stack with no layer, for an unknown cause. So the zero of these shifts is unsure by about that much, and those from the blank were mostly more negative than the measured ones.", "threshold_shift_of_all_cells_V": {"mean": -0.314, "standard_error": 0.079, "cells": 126, "mean_from_the_stack_with_no_layer": -0.048}, "r2SCAN": {"vacuum_step_hafnia_less_silica_eV": -1.724, "slab_gap_eV": 2.882, "highest_filled_state_shares": {"O": 0.95, "Si": 0.05, "Hf": 0.0, "P": 0.0, "Tb": 0.0}, "lowest_empty_state_shares": {"O": 0.46, "Si": 0.0, "Hf": 0.47, "P": 0.0, "Tb": 0.07}, "threshold_shift_V": 0.84, "largest_force_left_eV_per_angstrom": 0.061, "dopants": {"P": {"effective_coordination_number": 3.95, "oxygen_bond_angstrom": 1.533, "share_of_its_oxygens_on_Si": 0.12, "share_of_its_oxygens_on_Hf": 0.38}, "Tb": {"effective_coordination_number": 5.27, "oxygen_bond_angstrom": 2.269, "share_of_its_oxygens_on_Si": 0.17, "share_of_its_oxygens_on_Hf": 0.62}}, "Si_O_Si_bridges": 43, "oxygens_on_one_Si": 9, "O_O_bonds": 0}, "structure_from_the_learned_potentials": {"cell_angstrom": [10.5, 10.5, 29.0], "elements": "O Si O O O O Si O O O Si O O Si O O Si Si Si O O Si O O O Si Si O Si O O O Si O O Si Si O O Si O Si O Si O O O O Si Si O O Si O O Si O O Si O O O O O O O Si O O O Si O O O Hf O O O O O Hf O O Hf O O Hf O O O Hf O O O Hf O O O Hf O Hf O O O O O O O O O O O Hf O O Hf Hf Hf O O Hf O O Hf Hf Hf Hf Hf Hf Hf O O O Hf Hf Hf O O O O O O Hf O O P O Tb Tb O O O Tb Tb O O Tb O O O O O P O O Tb", "tags": "0100100010110011011101001011001101001001100010000001001000010111011011111122122211121122122121122121112221121222221121222221212221111111211112121111111111111111111111", "positions_angstrom": [[7.891, 5.193, 6.143], [9.346, 1.785, 10.172], [6.822, 0.282, 7.873], [1.609, 0.13, 7.823], [1.878, 1.61, 10.107], [0.536, 1.276, 5.702], [8.693, 3.921, 6.807], [8.406, 7.182, 7.844], [3.135, 9.231, 11.276], [0.491, 7.145, 7.736], [8.98, 4.648, 9.968], [7.815, 1.798, 9.682], [2.058, 3.404, 5.193], [9.74, 7.282, 8.783], [9.78, 6.07, 9.892], [6.88, 8.755, 9.786], [4.563, 2.6, 8.082], [2.053, 8.829, 12.421], [5.692, 4.771, 14.903], [7.797, 4.912, 11.094], [5.439, 8.671, 7.576], [9.707, 9.396, 11.117], [3.94, 5.146, 5.054], [1.858, 6.798, 5.464], [2.34, 7.365, 12.923], [4.308, 0.776, 5.753], [7.236, 5.662, 12.427], [0.537, 9.054, 11.949], [6.03, 9.64, 8.726], [7.02, 7.79, 5.67], [5.715, 9.558, 11.956], [3.994, 1.159, 11.681], [7.302, 1.797, 8.139], [9.81, 8.683, 9.648], [4.41, 7.724, 5.308], [0.564, 7.515, 6.14], [6.864, 8.533, 11.399], [9.622, 7.086, 5.512], [4.414, 2.258, 5.004], [3.183, 2.304, 10.814], [9.592, 0.535, 11.168], [1.221, 1.483, 8.626], [6.127, 2.892, 8.179], [3.434, 6.524, 5.79], [6.026, 4.8, 13.226], [3.928, 3.719, 7.127], [5.436, 10.142, 5.396], [4.317, 1.161, 7.344], [8.194, 6.815, 6.264], [3.628, 3.622, 5.538], [8.135, 2.38, 6.855], [4.896, 3.379, 15.199], [0.884, 2.815, 6.122], [3.536, 6.479, 7.4], [10.135, 1.413, 8.82], [1.424, 10.497, 6.201], [8.848, 4.271, 8.368], [2.868, 0.084, 5.465], [5.616, 8.594, 5.959], [9.722, 3.311, 10.628], [0.703, 9.109, 5.883], [6.453, 7.029, 11.91], [2.943, 3.461, 11.892], [4.847, 10.319, 9.607], [10.112, 3.799, 6.034], [4.028, 2.82, 9.566], [4.325, 6.072, 8.757], [1.507, 2.741, 7.638], [5.823, 5.779, 8.73], [8.379, 8.837, 11.887], [4.434, 10.177, 11.16], [3.455, 6.081, 10.084], [7.162, 7.823, 15.919], [3.505, 8.213, 19.513], [10.104, 0.54, 22.466], [8.356, 9.923, 22.18], [10.034, 0.609, 20.39], [6.604, 9.601, 23.991], [8.355, 7.2, 21.987], [8.352, 1.95, 21.98], [8.496, 6.373, 15.558], [1.307, 4.622, 17.997], [4.417, 1.124, 18.294], [4.853, 8.454, 23.568], [0.068, 5.697, 20.34], [5.283, 9.301, 17.412], [1.353, 8.456, 23.572], [1.352, 4.677, 22.182], [4.415, 8.937, 14.594], [4.853, 9.924, 22.177], [8.353, 3.201, 23.566], [2.611, 7.156, 16.57], [8.354, 4.675, 22.18], [1.402, 1.257, 17.714], [9.783, 5.536, 18.464], [3.104, 1.908, 23.936], [3.108, 7.16, 23.944], [0.458, 7.219, 18.352], [6.603, 5.789, 22.471], [3.217, 0.316, 20.416], [4.45, 7.654, 16.239], [8.149, 6.534, 17.9], [4.851, 4.676, 22.181], [6.6, 7.161, 23.939], [6.602, 1.909, 23.934], [4.846, 4.436, 19.18], [6.424, 2.73, 18.234], [4.85, 7.201, 21.984], [2.884, 5.886, 20.337], [4.851, 1.95, 21.98], [10.1, 1.907, 23.939], [1.353, 9.925, 22.179], [3.103, 0.54, 22.465], [1.35, 7.203, 21.99], [7.415, 0.719, 15.874], [6.675, 4.78, 18.304], [8.355, 8.453, 23.57], [1.57, 7.709, 19.919], [3.102, 9.602, 23.992], [1.35, 1.952, 21.982], [4.852, 3.201, 23.566], [10.105, 9.6, 23.995], [10.101, 7.158, 23.948], [1.378, 0.967, 19.667], [10.103, 5.791, 22.474], [1.59, 4.219, 19.979], [1.352, 3.203, 23.568], [6.605, 0.538, 22.464], [3.102, 5.791, 22.473], [4.769, 9.89, 19.416], [1.205, 9.474, 19.122], [2.855, 2.752, 19.903], [6.271, 0.822, 20.235], [7.036, 8.288, 17.883], [4.848, 6.597, 19.846], [4.85, 2.446, 19.742], [6.602, 4.349, 23.994], [6.606, 5.783, 20.283], [2.658, 9.751, 16.119], [9.746, 4.788, 16.524], [6.133, 8.408, 19.719], [10.102, 4.348, 23.996], [0.405, 2.832, 17.192], [3.101, 4.349, 23.996], [9.78, 10.226, 16.03], [8.628, 0.398, 16.73], [8.296, 5.964, 13.604], [3.58, 5.761, 12.259], [8.435, 1.948, 19.663], [9.11, 1.745, 17.381], [2.301, 9.989, 13.634], [3.973, 0.916, 14.841], [5.509, 1.556, 16.479], [1.382, 5.586, 15.661], [2.638, 4.942, 14.028], [5.454, 6.642, 17.847], [0.83, 8.85, 16.882], [10.302, 7.227, 15.601], [0.175, 2.874, 19.418], [8.179, 10.018, 17.958], [4.845, 6.134, 15.038], [8.419, 4.147, 19.069], [3.352, 10.012, 14.803], [6.913, 4.839, 16.01], [1.345, 3.159, 15.518], [2.93, 2.872, 14.087]]}, "structure_after_r2SCAN": {"cell_angstrom": [10.5, 10.5, 29.0], "elements": "O Si O O O O Si O O O Si O O Si O O Si Si Si O O Si O O O Si Si O Si O O O Si O O Si Si O O Si O Si O Si O O O O Si Si O O Si O O Si O O Si O O O O O O O Si O O O Si O O O Hf O O O O O Hf O O Hf O O Hf O O O Hf O O O Hf O O O Hf O Hf O O O O O O O O O O O Hf O O Hf Hf Hf O O Hf O O Hf Hf Hf Hf Hf Hf Hf O O O Hf Hf Hf O O O O O O Hf O O P O Tb Tb O O O Tb Tb O O Tb O O O O O P O O Tb", "tags": "0100100010110011011101001011001101001001100010000001001000010111011011111122122211121122122121122121112221121222221121222221212221111111211112121111111111111111111111", "positions_angstrom": [[7.891, 5.193, 6.143], [9.341, 1.781, 10.172], [6.822, 0.282, 7.873], [1.609, 0.13, 7.823], [1.868, 1.582, 10.103], [0.536, 1.276, 5.702], [8.693, 3.921, 6.807], [8.406, 7.182, 7.844], [3.068, 9.228, 11.21], [0.491, 7.145, 7.736], [9.015, 4.639, 9.935], [7.813, 1.808, 9.68], [2.058, 3.404, 5.193], [9.74, 7.282, 8.783], [9.813, 6.064, 9.887], [6.862, 8.745, 9.782], [4.563, 2.6, 8.082], [1.991, 8.771, 12.341], [5.681, 4.651, 14.663], [7.74, 4.878, 10.925], [5.439, 8.671, 7.576], [9.641, 9.379, 11.11], [3.94, 5.146, 5.054], [1.858, 6.798, 5.464], [2.296, 7.312, 12.84], [4.308, 0.776, 5.753], [7.196, 5.591, 12.258], [0.467, 8.999, 11.923], [6.03, 9.64, 8.726], [7.02, 7.79, 5.67], [5.649, 9.517, 11.936], [3.952, 1.144, 11.67], [7.302, 1.797, 8.139], [9.755, 8.686, 9.635], [4.41, 7.724, 5.308], [0.564, 7.515, 6.14], [6.809, 8.505, 11.386], [9.622, 7.086, 5.512], [4.414, 2.258, 5.004], [3.168, 2.29, 10.773], [9.553, 0.519, 11.165], [1.221, 1.483, 8.626], [6.127, 2.892, 8.179], [3.434, 6.524, 5.79], [6.047, 4.638, 13.009], [3.928, 3.719, 7.127], [5.436, 10.142, 5.396], [4.317, 1.161, 7.344], [8.194, 6.815, 6.264], [3.628, 3.622, 5.538], [8.135, 2.38, 6.855], [4.876, 3.279, 14.992], [0.884, 2.815, 6.122], [3.536, 6.479, 7.4], [10.134, 1.412, 8.823], [1.424, 10.497, 6.201], [8.848, 4.271, 8.368], [2.868, 0.084, 5.465], [5.616, 8.594, 5.959], [9.738, 3.306, 10.63], [0.703, 9.109, 5.883], [6.391, 6.982, 11.843], [2.9, 3.48, 11.79], [4.836, 10.321, 9.594], [10.112, 3.799, 6.034], [4.034, 2.806, 9.557], [4.401, 6.076, 8.708], [1.507, 2.741, 7.638], [5.894, 5.784, 8.596], [8.316, 8.819, 11.889], [4.384, 10.155, 11.13], [3.589, 6.086, 10.067], [7.112, 7.715, 15.674], [3.45, 8.031, 19.196], [10.045, 0.325, 22.134], [8.298, 9.709, 21.847], [9.971, 0.392, 20.06], [6.546, 9.387, 23.658], [8.296, 6.985, 21.654], [8.293, 1.735, 21.647], [8.482, 6.291, 15.318], [1.256, 4.415, 17.69], [4.358, 0.982, 17.997], [4.795, 8.239, 23.236], [0.024, 5.539, 20.021], [5.291, 9.181, 17.138], [1.294, 8.241, 23.239], [1.294, 4.462, 21.849], [4.383, 8.849, 14.334], [4.794, 9.71, 21.844], [8.294, 2.986, 23.233], [2.65, 7.046, 16.291], [8.296, 4.46, 21.847], [1.261, 1.046, 17.388], [9.727, 5.396, 18.163], [3.046, 1.694, 23.603], [3.05, 6.945, 23.612], [0.5, 7.006, 17.98], [6.545, 5.574, 22.138], [3.15, 0.13, 20.087], [4.478, 7.541, 15.955], [8.124, 6.431, 17.654], [4.793, 4.462, 21.848], [6.542, 6.946, 23.606], [6.544, 1.694, 23.601], [4.776, 4.269, 18.809], [6.404, 2.563, 17.986], [4.791, 6.986, 21.652], [2.829, 5.684, 20.005], [4.793, 1.735, 21.647], [10.041, 1.693, 23.606], [1.294, 9.71, 21.846], [3.044, 0.325, 22.132], [1.292, 6.988, 21.657], [7.371, 0.509, 15.498], [6.641, 4.622, 18.011], [8.296, 8.238, 23.238], [1.524, 7.508, 19.593], [3.044, 9.387, 23.659], [1.291, 1.738, 21.649], [4.793, 2.986, 23.233], [10.046, 9.385, 23.662], [10.042, 6.943, 23.615], [1.306, 0.783, 19.345], [10.044, 5.576, 22.141], [1.52, 4.018, 19.66], [1.293, 2.988, 23.235], [6.547, 0.323, 22.131], [3.044, 5.576, 22.14], [4.712, 9.722, 19.113], [1.135, 9.28, 18.831], [2.801, 2.574, 19.586], [6.218, 0.625, 19.911], [7.028, 8.173, 17.632], [4.782, 6.413, 19.512], [4.79, 2.285, 19.437], [6.544, 4.134, 23.661], [6.539, 5.57, 19.963], [2.753, 9.64, 16.007], [9.682, 4.69, 16.228], [6.073, 8.234, 19.433], [10.044, 4.134, 23.663], [0.314, 2.669, 16.879], [3.043, 4.134, 23.663], [9.765, 10.111, 15.669], [8.593, 0.251, 16.35], [8.296, 5.878, 13.388], [3.64, 5.75, 12.242], [8.363, 1.741, 19.32], [9.006, 1.629, 16.986], [2.211, 9.918, 13.57], [3.968, 0.814, 14.653], [5.525, 1.424, 16.21], [1.333, 5.494, 15.481], [2.665, 4.837, 13.958], [5.444, 6.497, 17.544], [0.826, 8.772, 16.602], [10.258, 7.159, 15.338], [0.121, 2.662, 19.126], [8.181, 9.9, 17.62], [4.885, 6.058, 14.687], [8.401, 3.972, 18.736], [3.346, 9.918, 14.65], [6.892, 4.726, 15.769], [1.219, 2.995, 15.221], [2.89, 2.75, 13.897]]}, "notes_on_the_results": {"known_limit": "Where our DFT code holds a lanthanide's 4f shell in the core, it uses pslibrary's PAW files with an added f projector. That projector was set by agreement with VASP, so a repeat in VASP isn't wholly independent. "}, "run_times": ["melt and quench of 2 cells with the learned potential PET-MAD, 64 runs (166 atoms): 2,420 to 5,360 s each on 4 vCPUs (AMD EPYC, Intel Xeon).", "r²SCAN relaxation in our DFT code, 128 runs (166 atoms): 146 to 1,028 s each on 16 vCPUs (AMD EPYC, Intel Xeon).", "HSE06 single point in our DFT code, 4 runs (166 atoms): 544 to 955 s each on 16 vCPUs (AMD EPYC, Intel Xeon)."]}